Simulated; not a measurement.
{"formula": "LiMnInCl6", "space_group": "P4_2nm", "property": "orbital make-up of the electronic states", "method": {"name": "r²SCAN+U (U = 1.7 eV on Mn), with Löwdin's projections of the states", "program": "our DFT code", "known_error": "In our tests on eleven compounds of Cr to Ni, VASP's U, which acts on other orbitals than our DFT code's, gave the d states 1 to 9 points more of the valence edge, in one made the lowest empty state another band's, and moved the d states' centre up by up to 0.4 eV and the anion's p down by up to 0.6 in the five where those were compared, while another choice of orbitals often changes a share by 10 to 60% of itself."}, "notes": ["Our DFT code projects the states on free atoms' orbitals, made orthogonal by Löwdin's method, and our own script averages over energy, so counts and shares are approximate.", "A shell's centre is the mean energy of the middle 80% of its filled states, over all its element's atoms, and its marks are the means around their 10% and 90% points. Its count includes its share of the bonds, so a formally empty shell has one too.", "Energies are from the valence-band top, and states are counted down to −12 eV, or −17 for In 5s, In 5p and Cl 3p. A shell may have gaps between its marks, so its centre is a mean and needn't be a level. Weight in a distant band can pull a mark far out, and the centre too.", "The U lowers the filled states of the shell that it acts on and raises the empty ones, so these figures depend on its size.", "The shares of the highest filled and the lowest empty state are means over any states that are degenerate with them. Those within 0.3 eV can differ, since a flatter band nearby can outweigh that state.", "The rest of the states lies in shells that aren't named, such as most elements' outer s, or in no orbital, as between the atoms. Most metals' empty p shells aren't projected on, so their neighbours' counts and shares take in part of that weight.", "These states are calculated without spin–orbit coupling, which would split In 5p.", "The remaining notes are on the crystal's structure and ground state.", "In our tests on five chlorides and bromides, the gap in r²SCAN with a U was up to 1.5 eV too narrow.", "r²SCAN+U can choose the wrong magnetic order, or give one to a crystal that really has none."], "values": {"filled_shells": {"Mn 3d": {"electrons_per_atom": 5.2, "centre_eV": -2.6, "lower_mark_eV": -3.9, "upper_mark_eV": -0.5}, "In 5s": {"electrons_per_atom": 0.8, "centre_eV": -6.64, "lower_mark_eV": -14.7, "upper_mark_eV": -4.2}, "In 5p": {"electrons_per_atom": 1.4, "centre_eV": null, "lower_mark_eV": null, "upper_mark_eV": -2.2}, "Cl 3p": {"electrons_per_atom": 5.6, "centre_eV": -1.98, "lower_mark_eV": -3.9, "upper_mark_eV": -0.8}}, "shares_within_0.3_eV_of_the_valence_band_top_percent": {"Cl 3p": 66, "Mn 3d": 31, "In 5p": 1, "the rest": 2}, "shares_within_0.3_eV_of_the_conduction_band_bottom_percent": {"In 5s": 47, "Cl 3p": 29, "Mn 3d": 9, "the rest": 15}, "shares_of_the_highest_filled_state_percent": {"Cl 3p": 67, "Mn 3d": 31, "the rest": 2}, "shares_of_the_lowest_empty_state_percent": {"In 5s": 44, "Cl 3p": 23, "Mn 3d": 1, "the rest": 32}}, "structure": {"cell": {"a": 6.051, "c": 11.29}, "sites": [["Li", "2a", 0, 0, 0], ["Mn", "2a", 0, 0, 0.3312], ["In", "2a", 0, 0, 0.6675], ["Cl", "4c", 0.1951, 0.1951, 0.5001], ["Cl", "4c", 0.1995, 0.1995, 0.1664], ["Cl", "4c", 0.1974, 0.1974, 0.8328]], "relaxed_in": "r²SCAN+U (U = 1.7 eV on Mn)", "starting_structure": "a calculated one from the Alexandria database"}, "ground_state": {"method": "r²SCAN+U", "program": "our DFT code", "energy_above_hull_meV_per_atom": 22, "magnetic_order": "antiferromagnetic"}, "notes_on_the_results": {"notes": ["Part of In 5p lies far down, among the s bands, which pull its lower mark down to −14.5 eV, and can pull its centre too, which comes out at −7.71 eV, so neither is given as a value."]}, "run_times": {"this_property": ["Our DFT code, r²SCAN+U single point with density of states (36 atoms, 36 k-points, 225-point k-mesh for the density of states, spin-polarised): 4.5 min on 16 vCPUs (Intel Xeon)."]}}